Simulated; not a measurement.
{"formula": "CdAu2I4", "space_group": "I-4", "property": "band gap", "method": {"name": "HSE06, without phonons or spin–orbit coupling, but for the values that name the coupling", "program": "dft", "known_error": "In our tests on 31 oxides and halides of Zn, Cd, Ga, In, Ge, Sn or Sb, HSE06's gap was nearly always narrower than the measured one, by 0.55 eV on average."}, "notes": ["The change that spin–orbit coupling makes to the gap is from HSE06 made self-consistent with it."], "values": {"band_gap_eV": 1.94, "gap_type": "direct", "valence_top_at": "Γ", "conduction_bottom_at": "Γ", "least_direct_gap_eV": 1.94, "band_gap_with_spin_orbit_eV": 1.68, "least_direct_gap_with_spin_orbit_eV": 1.68}, "structure": {"cell": {"a": 6.237, "c": 12.673}, "sites": [["Cd", "2a", 0, 0, 0], ["Au", "2b", 0, 0, 0.5], ["Au", "2c", 0, 0.5, 0.25], ["I", "8g", 0.229, 0.2674, 0.6348]], "relaxed_in": "r²SCAN+rVV10", "starting_structure": "a calculated one from the Open Quantum Materials Database"}, "ground_state": {"method": "r²SCAN+rVV10", "program": "dft", "energy_above_hull_meV_per_atom": 123, "band_gap_eV": 1.28, "band_gap_with_spin_orbit_eV": 1.07, "magnetic_order": "none"}, "run_times": {"this_property": ["HSE06 single point with band energies (7 atoms, 75 k-points, bands at 3 k-points): 35 s on 16 vCPUs (Intel Xeon).", "HSE06 single point (7 atoms, 16 k-points): 15 s on 16 vCPUs (Intel Xeon).", "HSE06+SOC single point (7 atoms, 16 k-points): 48 s on 16 vCPUs (Intel Xeon).", "Together these used 26 vCPU-minutes."]}}